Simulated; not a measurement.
{"about": "The threshold displacement energy is the least kinetic energy that one atom of a crystal has to be given for a defect to be left behind. It decides which ions and electrons damage the crystal in plasma etching, ion implantation and electron microscopy, and it depends strongly on the direction of the kick.", "case": "As, bonded to 2 Ga and 2 In, in InGaAs2 (CuAu-ordered zinc blende structure), kicked in one direction (random direction 4, along [−1 0.89 0.53], 12° from pointing at a bonded neighbour)", "series": ["Displacing As, bonded to 2 Ga and 2 In, in InGaAs2 (CuAu-ordered zinc blende structure), as the kick's direction (indexed in pseudo-cubic axes) changes", "Displacing an atom Z, bonded to 2 A and 2 X, in crystals AXZ2 of the CuAu-ordered zinc blende structure, with the kick's direction fixed (random direction 4, along [−1 0.89 0.53], 12° from pointing at a bonded neighbour), as the crystal changes"], "method": "Born–Oppenheimer molecular dynamics in r²SCAN, in VASP (plane waves to 300 eV, the PAW files In_d_GW, Ga, As, one mean-value k-point, no spin, and Gaussian smearing of 0.1 eV), in a cell of 144 atoms at the lattice constants of r²SCAN. One atom of the relaxed crystal is given the kick, and our own velocity Verlet integrator moves the atoms on VASP's forces. Friction on the half of the atoms that lie farthest from the kick stands in for the rest of the crystal. A trajectory ends once every atom is back on a site of its own element, though not necessarily its first one, or once the damage has stopped changing. What is left is then relaxed, and counts as damage if an atom is still out of place and the cell lies over 0.5 eV above the perfect one. The kick is raised in strides of 20%, or more while no atom gets far, and the first stride that leaves damage is halved. Where an atom first went over 1.8 bonds and came back, at under two thirds of the threshold, the kicks 9.5% on either side are tried too. This ordered crystal stands in for the alloy in chips, which is random.", "limits": "The nuclei are classical and start at rest, with no thermal or zero-point motion, which would blur the threshold. The electrons stay in their lowest state without spin, so excited states and doping play no part. The cell as a whole is neutral, though a vacancy and an interstitial in it can take opposite charges. Damage counts as lasting if it's still there at the end, however small the barrier to its healing, so much of it may not survive at room temperature. A stronger kick doesn't always leave more damage, and a narrow window of damage can be missed between the kicks that were tried, or below them.", "tests_of_the_method": "The cell's size, the friction and the rules for ending a trajectory were tested without DFT, on 180 thresholds in eight classical models of Si, diamond, SiC, GaN, CdTe, quartz and MgO, against longer runs in cells of about 4,000 atoms with no friction, and with the damage relaxed in both. Of the thresholds for any damage, 60% were the same and 86% within 20%, but 8% differed by over a factor of 1.5, and those for a vacancy and an interstitial did about as well. In the same models a search in steps of 9.5% found a lower window of damage in a tenth of the cases, a median 30% lower. The PAW files' errors at short range are from two free atoms' energy in r²SCAN, in VASP at 400 eV, less that with all electrons, in PySCF. Of 24 relaxed vacancy–interstitial pairs that were drawn at random (in Al2O3, AlN, GaAs, Ge, MgO, Si3N4, SiC, SiGe, SiO2), and run for 0.5 ps at about 250 K, 24 lasted. ", "lab_check": "In tetrahedral semiconductors this method passed its check against measurements. It sets r²SCAN's least threshold for a vacancy and an interstitial, over 10 to 16 directions, against one study's least threshold for each atom, as measured by irradiation with electrons: Si in Si, 10.4 against 12.9 eV (−19%, Loferski and Rappaport, Phys. Rev. 111, 432 (1958)); Ge in Ge, 9.52 against 14.5 eV (−34%, Loferski and Rappaport, Phys. Rev. 111, 432 (1958)); C in diamond, 31.1 against 35 eV (−11%, Phys. Rev. B 14, 3690 (1976)); C in SiC (3C), 18 against 21 eV (−14%, Limoge, C. R. Physique 9, 370 (2008)); As in GaAs, 10.4 against 10 eV (+4%, Barry et al., IEEE Trans. Nucl. Sci. 37, 1726 (1990)); P in InP, 10.4 against 8 eV (+30%, Massarani and Bourgoin, Phys. Rev. B 34, 2470 (1986)); Ga in GaN, 23.7 against 19 eV (+25%, IEEE Trans. Nucl. Sci. (2002)). The median error is 19%, against a pass mark of 25%. Of the 13 pairs whose measured values differ by a factor of 1.5 or more, 11 are in the right order, against a mark of 80%, and the error in their log ratios is 32% of those ratios' size, against a mark of 50%. Our rule for an empty site was changed after InP's first results had been seen. That is 7 of the 14 atoms that were planned, and the rest were left out for their cost and their little use in chips. Indium in InP wasn't among them, as its two measurements disagree (3 to 4 eV, and 6.7), but our 10.4 eV is at least 55% over both, and with 6.7 the pairs' order would just miss its mark. Our damage may be among any element and has to last only a picosecond or less, whereas a measurement is put down to one element, and sees only defects that last far longer.", "crystal_in_r²SCAN": {"name": "InGaAs2 (CuAu-ordered zinc blende structure)", "axes_in_which_directions_are_indexed_Å": {"a": [4.153, 4.153, 0.0], "b": [-4.153, 4.153, 0.0], "c": [0.0, 0.0, 5.921]}, "volume_per_atom_Å³": 25.53, "masses_Da": {"In": 114.82, "Ga": 69.72, "As": 74.92}, "shortest_distance_between_the_supercell's_images_Å": 17.2, "the_struck_atom's_bonds_Å": {"Ga": [2.48, 2.48], "In": [2.62, 2.62]}, "the_struck_atom's_Bader_charge": -0.73, "mean_Bader_charges": {"In": 0.78, "Ga": 0.68, "As": -0.73}}, "direction": {"name": "random direction 4, along [−1 0.89 0.53], 12° from pointing at a bonded neighbour", "unit_vector": [-0.928, -0.052, 0.368], "atoms_near_its_line": [{"element": "Ga", "ahead_Å": 2.43, "aside_Å": 0.52}, {"element": "As", "ahead_Å": 3.86, "aside_Å": 1.54}]}, "threshold_displacement_energy_in_r²SCAN": {"for_any_lasting_damage": {"eV": 10.4, "between_eV": [9.95, 10.9]}, "for_a_vacancy_and_an_interstitial": {"eV": 10.4, "between_eV": [9.95, 10.9]}, "about": "Each is the middle of the two kicks that it lies between. The second needs an empty site: one that is left over when as many sites as possible are each given an atom of their own, within 0.8 of their shortest bond, or 0.65 for an atom of another element that has a nearer site. The second is usually sought up to three times the first, or 153 eV. The first also counts switched bonds and swapped atoms, if they cost over 0.5 eV. Either counts damage among any of the crystal's elements, and not only the struck one."}, "kicks_tried_in_r²SCAN": [{"kick_eV": 6.91, "outcome": "no damage: the crystal healed", "farthest_move_of_the_struck_atom_Å": 0.88, "most_kinetic_energy_of_another_atom_eV": 4.1, "fs": 287, "steps": 54, "drift_in_energy_as_percent_of_the_kick": 0.0}, {"kick_eV": 8.29, "outcome": "no damage: the crystal healed", "farthest_move_of_the_struck_atom_Å": 0.94, "most_kinetic_energy_of_another_atom_eV": 5.0, "fs": 385, "steps": 69, "drift_in_energy_as_percent_of_the_kick": 0.3}, {"kick_eV": 9.95, "outcome": "no damage: the crystal healed", "farthest_move_of_the_struck_atom_Å": 1.41, "most_kinetic_energy_of_another_atom_eV": 6.2, "fs": 724, "steps": 129, "drift_in_energy_as_percent_of_the_kick": -0.6}, {"kick_eV": 10.9, "outcome": "damage (empty sites: 1 Ga; atoms between sites or sharing one: 1 Ga)", "farthest_move_of_the_struck_atom_Å": 1.07, "most_kinetic_energy_of_another_atom_eV": 6.9, "stored_energy_eV": 4.66, "fs": 755, "steps": 122, "drift_in_energy_as_percent_of_the_kick": -1.4}, {"kick_eV": 11.9, "outcome": "damage (empty sites: 1 Ga; atoms between sites or sharing one: 1 Ga)", "farthest_move_of_the_struck_atom_Å": 1.16, "most_kinetic_energy_of_another_atom_eV": 7.6, "stored_energy_eV": 4.65, "fs": 619, "steps": 107, "drift_in_energy_as_percent_of_the_kick": -1.0}], "course_of_the_weakest_damaging_kick_in_r²SCAN": {"kick_eV": 10.9, "columns": ["fs", "the struck atom's distance from its site, Å", "its kinetic energy, eV", "the cell's potential energy, eV"], "rows": [[7.3, 0.38, 9.9, 0.98], [9.52, 0.49, 9.05, 1.78], [11.85, 0.6, 7.83, 2.9], [20.59, 0.91, 2.26, 6.09], [27.65, 1.01, 0.88, 3.99], [40.87, 1.05, 1.05, 2.89], [60.41, 1.06, 0.96, 4.45], [92.69, 1.06, 0.14, 7.59], [140.48, 0.76, 0.94, 6.92], [199.79, 0.65, 0.02, 7.86], [304.79, 0.17, 0.4, 7.41], [454.79, 0.6, 0.06, 7.15], [679.79, 0.25, 0.02, 6.32]], "highest_potential_energy": {"eV": 8.42, "as_percent_of_the_kick": 77, "fs": 222.3, "the_struck_atom's_distance_from_its_site_Å": 0.62}, "most_kinetic_energy_of_another_atom": {"element": "Ga", "eV": 6.86, "fs": 35.7}, "closest_approaches_Å": {"As–As": 3.11, "As–Ga": 1.78, "As–In": 2.27, "Ga–Ga": 2.68, "Ga–In": 2.56, "In–In": 3.44}, "error_of_the_PAW_files_for_two_free_atoms_that_close_as_percent_of_the_kick": {"As–Ga": 0.7}}, "what_it_leaves_in_r²SCAN": {"kick_eV": 10.9, "the_struck_atom_ends": "on its own site, 0.2 Å from its start", "empty_sites": [{"element": "Ga", "from_the_struck_atom's_site_Å": 2.48}], "atoms_out_of_place": 1, "those_atoms": [{"atom": "another Ga (number 49)", "moved_Å": 4.96, "nearest_site": "As", "from_that_site_Å": 2.57, "from_the_nearest_empty_site_or_its_periodic_image_Å": 4.96, "neighbours_Å": [["As", 2.55], ["As", 2.55], ["As", 2.56], ["As", 2.62], ["In", 3.13], ["In", 3.13]]}], "atoms_that_took_a_like_atom's_site": 0, "stored_energy_eV": 4.66, "stored_as_percent_of_the_kick": 43}, "energies_by_method": {"about": "Single points in VASP, without spin, on the r²SCAN structures from the kick of 10.9 eV, each less the perfect cell's energy in the same method. They show how far the methods agree on the energies behind the threshold, and aren't thresholds themselves.", "potential_energy_of_its_highest_frame": {"r²SCAN": {"eV": 8.42}, "PBEsol": {"eV": 7.36, "percent_over_r²SCAN": -12.7}, "RPBE": {"eV": 7.3, "percent_over_r²SCAN": -13.3}, "HSE06": {"eV": 8.71, "percent_over_r²SCAN": 3.4}, "with_other_settings": {"r²SCAN on four k-points": {"eV": 8.42, "percent_over_r²SCAN": 0.0}}, "the_methods_agree_on_its_sign": true}, "energy_stored_in_the_relaxed_damage": {"r²SCAN": {"eV": 4.66}, "PBEsol": {"eV": 3.92, "percent_over_r²SCAN": -15.7}, "RPBE": {"eV": 3.89, "percent_over_r²SCAN": -16.5}, "HSE06": {"eV": 4.89, "percent_over_r²SCAN": 5.1}, "with_other_settings": {"r²SCAN on four k-points": {"eV": 4.66, "percent_over_r²SCAN": 0.2}}, "the_methods_agree_on_its_sign": true}, "spin": "In r²SCAN, a start from parallel moments on the atoms around the damage finds no lower state with spin."}, "projectiles_from_r²SCAN's_threshold_for_any_damage": {"about": "The least energy with which each could hand a free atom of this element 10.4 eV, in one head-on collision. These aren't a real ion's thresholds: it loses energy on its way in and pushes on several atoms at once, but in a compound can hand on more by way of another element's atom.", "ions_eV": {"H": 198.0, "He": 54.0, "B": 23.6, "F": 16.1, "Ar": 11.5, "As": 10.4, "Xe": 11.2}, "electron_keV": 279.0}, "repeats": [{"method": "PBEsol in place of r²SCAN, at its own lattice constants", "about": "Its search began at the main one's two deciding kicks, and has the same steps of 9.5%, so a smaller change may not show. Even two runs of one kick with the same settings can end differently, as tiny differences grow, so a change needn't come from what was altered.", "threshold_for_any_lasting_damage_eV": 9.52, "percent_over_the_main_one": -8, "kicks_that_left_no_damage_eV": [8.29, 9.09], "kicks_that_left_damage_eV": [9.95, 10.9]}], "structures": {"about": "Lengths are in Å, positions are Cartesian, and atoms are counted from 0.", "primitive_cell": {"symbols": ["In", "Ga", "As", "As"], "cell": [[4.1531, 0.0, 0.0], [0.0, 4.1531, 0.0], [0.0, 0.0, 5.9211]], "positions": [[0.0, 0.0, 0.0], [2.0765, 2.0765, 2.9606], [0.0, 2.0765, 1.5979], [2.0765, 0.0, 4.3232]]}, "struck_atom_of_the_primitive_cell": 2, "supercell_in_primitive_vectors": [[3, 0, 2], [0, 3, 2], [-3, 0, 2]], "struck_atom_of_the_supercell": {"number": 2, "starts_at": [-8.306, 2.077, 13.44]}, "supercell_after_the_kick_of_10.9_eV": {"symbols": ["In", "Ga", "As", "As", "In", "Ga", "As", "As", "In", "Ga", "As", "As", "In", "Ga", "As", "As", "In", "Ga", "As", "As", "In", "Ga", "As", "As", "In", "Ga", "As", "As", "In", "Ga", "As", "As", "In", "Ga", "As", "As", "In", "Ga", "As", "As", "In", "Ga", "As", "As", "In", "Ga", "As", "As", "In", "Ga", "As", "As", "In", "Ga", "As", "As", "In", "Ga", "As", "As", "In", "Ga", "As", "As", "In", "Ga", "As", "As", "In", "Ga", "As", "As", "In", "Ga", "As", "As", "In", "Ga", "As", "As", "In", "Ga", "As", "As", "In", "Ga", "As", "As", "In", "Ga", "As", "As", "In", "Ga", "As", "As", "In", "Ga", "As", "As", "In", "Ga", "As", "As", "In", "Ga", "As", "As", "In", "Ga", "As", "As", "In", "Ga", "As", "As", "In", "Ga", "As", "As", "In", "Ga", "As", "As", "In", "Ga", "As", "As", "In", "Ga", "As", "As", "In", "Ga", "As", "As", "In", "Ga", "As", "As", "In", "Ga", "As", "As"], "cell": [[12.4592, 0.0, 11.8422], [0.0, 12.4592, 11.8422], [-12.4592, 0.0, 11.8422]], "positions": [[-8.29, 0.12, 11.93], [-6.29, 2.08, 14.72], [-8.45, 2.08, 13.61], [-6.24, 0.02, 16.15], [-8.29, 4.03, 11.93], [-6.25, 6.2, 14.8], [-8.31, 6.2, 13.43], [-6.24, 4.14, 16.16], [-8.41, 4.19, 17.66], [-6.24, 6.24, 20.71], [-8.3, 6.22, 19.34], [-6.24, 4.15, 22.06], [-8.31, 8.31, 17.77], [-6.25, 10.37, 20.74], [-8.32, 10.38, 19.38], [-6.23, 8.3, 22.1], [-4.23, -0.12, 5.89], [-2.01, 2.07, 8.97], [-4.03, 2.08, 7.44], [-2.07, -0.03, 10.26], [-4.15, 0.01, 11.85], [-2.07, 2.08, 14.8], [-4.13, 2.08, 13.45], [-2.08, 0.01, 16.17], [-4.18, 0.0, 17.75], [-2.08, 2.08, 20.72], [-4.15, 2.08, 19.35], [-2.06, 0.0, 22.09], [-4.15, 4.14, 11.86], [-2.07, 6.2, 14.79], [-4.16, 6.23, 13.44], [-2.08, 4.15, 16.17], [-4.18, 4.15, 17.75], [-2.08, 6.22, 20.72], [-4.15, 6.22, 19.36], [-2.06, 4.15, 22.09], [-4.15, 8.31, 11.85], [-2.02, 10.26, 14.72], [-4.15, 10.41, 13.45], [-2.06, 8.27, 16.18], [-4.17, 8.28, 17.75], [-2.07, 10.36, 20.74], [-4.16, 10.34, 19.38], [-2.08, 8.29, 22.1], [-4.15, 8.31, 23.69], [-2.07, 10.41, 26.63], [-4.15, 10.39, 25.28], [-2.07, 8.34, 28.02], [-0.03, 0.13, 0.07], [-1.96, 2.08, 5.84], [0.18, 2.07, 1.78], [2.09, 0.2, 4.1], [0.24, -0.16, 5.84], [2.24, 2.08, 8.88], [0.01, 2.08, 7.46], [2.07, -0.01, 10.22], [0.02, 0.0, 11.85], [2.07, 2.07, 14.81], [0.01, 2.08, 13.44], [2.06, 0.0, 16.17], [-0.01, 0.01, 17.78], [2.06, 2.08, 20.79], [0.01, 2.08, 19.37], [2.08, 0.01, 22.15], [0.23, 4.31, 5.84], [2.1, 6.26, 8.87], [0.0, 6.27, 7.54], [2.07, 4.16, 10.21], [0.02, 4.15, 11.85], [2.08, 6.22, 14.81], [0.01, 6.23, 13.44], [2.07, 4.15, 16.17], [-0.01, 4.15, 17.77], [2.07, 6.19, 20.77], [0.01, 6.21, 19.38], [2.08, 4.14, 22.15], [-0.03, 4.02, 23.76], [2.11, 6.16, 26.74], [0.05, 6.19, 25.28], [2.1, 3.95, 27.78], [0.0, 8.32, 11.85], [2.1, 10.45, 14.9], [0.05, 10.41, 13.43], [2.09, 8.29, 16.15], [0.03, 8.27, 17.77], [2.1, 10.35, 20.72], [0.0, 10.34, 19.38], [2.08, 8.29, 22.1], [0.0, 8.29, 23.7], [2.08, 10.39, 26.65], [0.01, 10.38, 25.28], [2.09, 8.31, 28.0], [0.03, 8.34, 29.61], [2.07, 10.42, 32.61], [0.01, 10.4, 31.22], [2.08, 8.32, 33.94], [4.05, -0.03, 5.82], [6.23, 2.08, 8.85], [4.2, 2.08, 7.42], [6.22, 0.0, 10.22], [4.16, -0.01, 11.82], [6.19, 2.08, 14.78], [4.13, 2.08, 13.42], [6.18, 0.0, 16.14], [4.12, -0.02, 17.78], [6.13, 2.08, 20.77], [4.12, 2.08, 19.35], [6.23, 0.0, 22.08], [4.16, 4.16, 11.82], [6.22, 6.25, 14.8], [4.15, 6.23, 13.43], [6.18, 4.15, 16.14], [4.13, 4.17, 17.78], [6.21, 6.24, 20.74], [4.14, 6.23, 19.38], [6.24, 4.16, 22.09], [4.15, 8.34, 11.86], [6.21, 10.41, 14.8], [4.15, 10.41, 13.44], [6.22, 8.31, 16.16], [4.15, 8.3, 17.77], [6.22, 10.38, 20.71], [4.16, 10.4, 19.34], [6.23, 8.32, 22.1], [4.15, 8.27, 23.7], [6.22, 10.36, 26.64], [4.15, 10.38, 25.27], [6.22, 8.3, 28.0], [8.31, 0.0, 11.8], [10.4, 2.08, 14.55], [8.23, 2.08, 13.4], [10.38, 0.04, 16.16], [8.3, 4.16, 11.8], [10.43, 6.35, 14.72], [8.31, 6.21, 13.45], [10.39, 4.12, 16.15], [8.23, 4.28, 17.73], [10.39, 6.25, 20.73], [8.3, 6.27, 19.38], [10.39, 4.18, 22.1], [8.29, 8.33, 17.75], [10.38, 10.39, 20.72], [8.31, 10.39, 19.36], [10.38, 8.32, 22.1]]}}, "run_times": ["r²SCAN relaxation of the crystal's own cell in VASP (4 atoms): 435 s on 16 vCPUs (Intel Xeon).", "r²SCAN relaxation in VASP (144 atoms): 983 s on 32 vCPUs (AMD EPYC).", "a leg of a r²SCAN trajectory in VASP, 15 runs (144 atoms): 546 to 3,744 s each on 32 vCPUs (AMD EPYC, Intel Xeon).", "r²SCAN relaxation after a trajectory, in VASP, 2 runs (144 atoms): 830 to 1,342 s each on 32 vCPUs (AMD EPYC, Intel Xeon).", "single points in VASP (r²SCAN, PBEsol, RPBE), 3 runs (144 atoms): 529 to 611 s each on 32 vCPUs (AMD EPYC, Intel Xeon).", "single point in VASP (r²SCAN), 4 runs (144 atoms): 855 to 1,169 s each on 32 vCPUs (AMD EPYC, Intel Xeon).", "single points in VASP (r²SCAN, HSE06), 3 runs (144 atoms): 7,566 to 8,226 s each on 32 vCPUs (AMD EPYC, Intel Xeon).", "r²SCAN single point in VASP, with Bader's charges by critic2 (144 atoms): 457 s on 32 vCPUs (Intel Xeon).", "PBEsol relaxation of the crystal's own cell in VASP (4 atoms): 207 s on 16 vCPUs (Intel Xeon).", "PBEsol relaxation in VASP (144 atoms): 618 s on 32 vCPUs (AMD EPYC).", "a leg of a PBEsol trajectory in VASP, 7 runs (144 atoms): 1,715 to 3,660 s each on 32 vCPUs (AMD EPYC, Intel Xeon).", "PBEsol relaxation after a trajectory, in VASP, 3 runs (144 atoms): 578 to 1,065 s each on 32 vCPUs (AMD EPYC, Intel Xeon)."]}